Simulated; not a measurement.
{"formula": "MnBr3", "space_group": "P-1", "property": "relaxed structure and formation energy", "method": {"name": "r²SCAN+U+rVV10 (U = 1.7 eV on Mn)", "program": "dft", "known_error": "On oxides and halides with a U in our tests, it missed measured formation enthalpies by 0.03 eV per atom and volumes by 2% on average. Its competing phases and elements may have used any of our builds. Put on one zero, their energies agreed within 0.13 meV per atom in nine of ten, but about one magnetic run in fifty ended in another state."}, "notes": ["A learned potential took the relaxation's first steps, and DFT finished it. No distortion of lower symmetry was looked for, except any that an order of spins or orbitals brings, so the crystal may be unstable against one.", "The hull is built from a list of measured and predicted phases of these elements, in the same method. Most of those were relaxed by a learned potential and then loosely by DFT, which in a few left the potential's cell as it was.", "The energies of the metals with a U, and of O₂, F₂ and Cl₂, each have a shift that is fitted to measured formation enthalpies.", "A label such as Br1 counts that element's sites, in the structure's order.", "The formation energy is relative to Mn's fitted energy and solid Br₂.", "In our tests on five chlorides and bromides, the gap in r²SCAN with a U was up to 1.5 eV too narrow.", "r²SCAN+U+rVV10 can choose the wrong magnetic order, or give one to a crystal that really has none."], "caution": "Some of these results are doubtful; see the notes after them.", "structure": {"cell": {"a": 6.342, "b": 6.347, "c": 7.07, "alpha": 62.74, "beta": 66.96, "gamma": 64.23}, "sites": [["Mn", "2i", 0.1693, 0.1703, 0.0016], ["Br", "2i", 0.0626, 0.7769, 0.2416], ["Br", "2i", 0.2418, 0.5685, 0.7585], ["Br", "2i", 0.4117, 0.0812, 0.2419]], "relaxed_in": "r²SCAN+U+rVV10 (U = 1.7 eV on Mn)", "before_relaxation": {"source": "a calculated one from the Alexandria database", "space_group": "P-1", "cell": {"a": 6.449, "b": 6.452, "c": 7.614, "alpha": 66.21, "beta": 71.25, "gamma": 64.87}, "sites": [["Mn", "2i", 0.17, 0.1708, 0.0006], ["Br", "2i", 0.0675, 0.8034, 0.2145], ["Br", "2i", 0.2188, 0.5494, 0.7852], ["Br", "2i", 0.4203, 0.0883, 0.2157]]}}, "values": {"formation_energy_eV_per_atom": -0.878, "energy_above_hull_meV_per_atom": 67, "band_gap_eV": 0.64, "gap_is_direct": false, "least_direct_gap_eV": 0.68, "density_g_per_cm3": 4.42, "volume_Å3_per_atom": 27.65, "magnetic_order": "antiferromagnetic", "kind_of_order_is_decided_in_this_method": true, "net_moment_μB_per_formula_unit": 0.0, "dimensions_of_bonding": 2, "is_polar": false, "nearest_neighbours_Å": {"Mn–Br": 2.44}, "neighbours": {"Mn": "6 Br at 2.44 to 2.80 Å [MnBr₆ octahedron, uneven bonds, angles 86 to 94°]", "Br1": "2 Mn at 2.50 Å (94° apart)", "Br2": "2 Mn at 2.44 and 2.79 Å (92° apart)", "Br3": "2 Mn at 2.44 and 2.80 Å (92° apart)"}, "shortest_distances_of_other_pairs_Å": {"Mn–Mn": 3.66}, "lowest_mixture_of_other_formulas": [{"formula": "MnBr2", "space_group": "P-3m1", "share_of_atoms": 0.75, "formation_energy_eV_per_atom": -1.259, "structure_is_from": "the Materials Project"}, {"formula": "Br2", "share_of_atoms": 0.25}], "energy_above_that_mixture_meV_per_atom": 67}, "notes_on_the_results": {"notes": ["Through its 6 Br, Mn shares edges with 3 Mn.", "The strongest bonds, judged by their lengths, form layers, and the shortest contact between those is Br–Br at 3.73 Å.", "Another structure of this formula, one from our own calculations in space group Fddd, lies 4 meV per atom above the crystal, which counts as a tie, and has nearly the same volume.", "Occupations of the d shells' natural orbitals, out of 1 for each spin, with U = 1.7 eV on Mn: Mn, majority 1.00 × 3, 0.99, 0.72 and minority 0.23, 0.14, 0.06, 0.05, 0.04.", "The electrons with a U may settle in several states, and this is the lowest that a search found in this cell.", "The band gap is indirect, from a point near k = (0.24, 0.07, 0.07) to the zone-boundary point k = (0.5, 0, 0.5). The least direct gap lies at the zone-boundary point k = (0.5, 0, 0.5). Here k is in the reciprocal axes of the conventional cell."]}, "run_times": {"relaxation_and_ground_state": ["The learned potential PET-OMat, first guess at the structure, which DFT may not use (8 atoms): 8 s on 4 vCPUs (Intel Xeon).", "r²SCAN+U+rVV10 single point, 25 runs (spin-polarised): from 6 s (8 atoms, 60 k-points, light settings) to 36 s (16 atoms, 40 k-points, light settings) on 4 vCPUs, summing to 6.3 min.", "r²SCAN+U+rVV10 single point, 3 runs (spin-polarised): from 3 s (8 atoms, 3×3×3 k-mesh, light settings) to 3 s (8 atoms, 6×6×6 k-mesh) on one H100 GPU, summing to 9 s.", "r²SCAN+U+rVV10 single point, 3 runs (spin-polarised, light settings): from 8 s (8 atoms, 80 k-points) to 14 s (16 atoms, 40 k-points) on 16 vCPUs (AMD EPYC), summing to 33 s.", "r²SCAN+U+rVV10 search for the lowest filling of the orbitals, 2 runs (8 atoms, 12 k-points, spin-polarised, light settings): 14 to 19 s each on 4 vCPUs.", "r²SCAN+U+rVV10 relaxation, 3 runs (8 atoms, 80 k-points, spin-polarised): from 3 s (3 steps) to 5 s (9 steps) on one H100 GPU, summing to 14 s.", "r²SCAN+U+rVV10 relaxation, 2 runs (8 atoms, 180 k-points, spin-polarised, 2 steps): 15 to 16 s each on 16 vCPUs (AMD EPYC).", "r²SCAN+U+rVV10 single point with band energies, 2 runs (8 atoms, 180 k-points, spin-polarised): 21 s (bands at 120 k-points) and 30 s (bands at 315 k-points) on 16 vCPUs (AMD EPYC).", "r²SCAN+U+rVV10 single point with band energies (8 atoms, 180 k-points, bands at 15 k-points, spin-polarised): 35 s on 4 vCPUs (Intel Xeon 6975P-C).", "Together these used 61 vCPU-minutes and 22 s of an H100."]}}